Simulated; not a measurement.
{"formula": "Rb3Nd2DySe6", "space_group": "C2/m", "property": "refractive index and optical absorption", "method": {"name": "r²SCAN+rVV10 by independent particles, moved to HSE06's gap, without excitons, local fields, phonons or spin–orbit coupling", "program": "our DFT code", "known_error": "We have no test with 4f electrons held in the core, and in our tests on 54 other crystals with direct gaps over 1.2 eV, it missed the refractive index measured below the gap by 3% on average."}, "notes": ["The 4f electrons of Nd and Dy are held in the core, so every transition from or to them is missing, and the real crystal can absorb light below these onsets.", "The onsets share the error of HSE06's gap. In our tests on six semiconductors with 4f electrons in the core, HSE06's gap was narrower than the measured one, mostly an edge of absorption, by 0.35 eV on average and by up to 0.6.", "Coordinates of k are in the reciprocal axes of the conventional cell.", "The remaining notes are on the crystal's structure and ground state.", "Nd and Dy are calculated as trivalent, with their 4f electrons held in the core, so those moments and levels are left out. Their PAW files are pslibrary's, regenerated with an added f projector that was set by agreement with VASP.", "The gap in r²SCAN+rVV10 is usually too narrow, but the 4f levels that are left out, above all Pr's and Tb's, can really lie inside a wide gap, and make the real one narrower still."], "values": {"refractive_index_at_long_wavelengths": 2.27, "electronic_permittivity": 5.17, "refractive_index_at_589_nm": 2.43, "refractive_index_at_589_nm_by_polarisation": {"perpendicular to the ab plane": 2.31, "along b": 2.48, "along a": 2.48}, "birefringence_at_long_wavelengths": 0.12, "birefringence_at_589_nm": 0.168, "abbe_number": 10, "onset_of_direct_absorption_at_1_per_μm_eV": 3.29, "onset_above_band_gap_eV": 0.63, "onset_of_direct_absorption_at_10_per_μm_eV": 3.4, "direct_absorption_at_589_nm_per_μm": 0, "efficiency_of_an_ideal_solar_cell_0.5_μm_thick_by_direct_absorption_percent": 1.9}, "structure": {"cell": {"a": 7.425, "b": 12.861, "c": 8.286, "beta": 107.39}, "sites": [["Rb", "2a", 0, 0, 0], ["Rb", "4g", 0, 0.3315, 0], ["Nd", "4h", 0, 0.1664, 0.5], ["Dy", "2d", 0, 0.5, 0.5], ["Se", "4i", 0.2424, 0, 0.7019], ["Se", "8j", 0.2295, 0.3375, 0.7012]], "relaxed_in": "r²SCAN+rVV10", "starting_structure": "a calculated one from the Alexandria database"}, "ground_state": {"method": "r²SCAN+rVV10", "program": "our DFT code", "energy_above_hull_meV_per_atom": 3, "magnetic_order_without_4f_moments": "none"}, "notes_on_the_results": {"notes": ["Every transition is moved up by 0.51 eV, which makes the least direct gap 3.10 eV, as in HSE06. The band gap in HSE06 is 2.66 eV, and without phonons nothing is absorbed between the two.", "The transition across r²SCAN+rVV10's least direct gap, at a point near k = (0.5, 0.39, −0.47), is forbidden or nearly so: its Kane energy 2|p|²/m is under 0.01 eV. The first transition at that point whose mean Kane energy is 1 eV or more lies 0.23 eV higher.", "The polarisations' onsets lie close together: their spread, from where one reaches 1 per μm to where all do, is 0.06 eV.", "Up to 10 eV, the mean ε₂, smoothed by 0.1 eV, has peaks of 8.2 at 3.9 eV and 8.1 at 6.6 eV.", "Sunlight (AM1.5G) offers 4.4 mA/cm² above the band gap of 2.66 eV, of which a film 500 nm thick on a mirror, with no reflection at its front, absorbs 0.9 by direct transitions. With only the radiative loss of a perfect absorber with that gap, a film's efficiency would be 1.9%. With so indirect a gap a real film also absorbs with a phonon's help, as silicon does, and could be far more efficient."]}, "run_times": {"this_property": ["Our DFT code, HSE06 single point with band energies (12 atoms, 3×3×3 k-mesh, bands at 6 k-points): 3.9 min on 16 vCPUs (Intel Xeon).", "Our DFT code, r²SCAN+rVV10 single point with independent-particle optics (12 atoms, 48 k-points, 159 bands, k·p interpolation between the k-points): 3.1 min on 4 vCPUs (Intel Xeon).", "Our DFT code, r²SCAN+rVV10 single point with independent-particle optics (12 atoms, 48 k-points, 1 k-point for the optics, 43 empty bands): 46 s on 4 vCPUs (Intel Xeon).", "Together these used 78 vCPU-minutes."]}}